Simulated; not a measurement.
{"formula": "NdB6", "space_group": "Pm-3m", "property": "electric field gradients and quadrupole couplings", "method": {"name": "r²SCAN", "program": "our DFT code", "known_error": "In our tests on 74 crystals, 83 quadrupole couplings of various elements lay typically 10% from the measured ones, and within 25% four times in five, though small ones can be far off."}, "notes": ["The gradients are for atoms at rest. Vzz is the tensor's principal value of largest size. A coupling is the size of eQVzz/h, for the isotope's tabulated quadrupole moment Q (Stone, IAEA, INDC(NDS)-0833, 2021).", "In our tests on five metals of lanthanides with 4f in the core, each relaxed in both codes, our DFT code's and VASP's gradients at atoms other than the lanthanide and Pt differed by up to a quarter, and small ones and their asymmetries by more.", "Any hyperfine field from the 4f moments of Nd is left out.", "The remaining notes are on the crystal's structure and ground state.", "Nd is calculated as trivalent, with its 4f electrons held in the core, so their moment and levels are left out. Its PAW file is pslibrary's, regenerated with an added f projector that was set by agreement with VASP."], "values": {"sites": {"Nd": {"Vzz_1e21_V_per_m2": 0.0}, "B": {"Vzz_1e21_V_per_m2": -1.09, "asymmetry": 0.0, "Vzz_axis": "along ⟨100⟩ (towards a neighbouring B)", "isotope": "11B", "quadrupole_coupling_size_MHz": 1.07, "highest_NQR_line_MHz": 0.537}}}, "structure": {"cell": {"a": 4.129}, "sites": [["Nd", "1a", 0, 0, 0], ["B", "6f", 0.1998, 0.5, 0.5]], "relaxed_in": "r²SCAN", "starting_structure": "a measured one from the Crystallography Open Database"}, "ground_state": {"method": "r²SCAN", "program": "our DFT code", "energy_above_hull_meV_per_atom": 0, "magnetic_order_without_4f_moments": "none"}, "notes_on_the_results": {"notes": ["Among the atoms of B, Vzz lies along 3 different directions.", "By Löwdin's projections, B's p orbital along the axis of Vzz holds 0.92 electrons, and the two across it 0.79 each on average. These counts move charge from anions to cations, so they compare only between sites with like neighbours, and to about 0.03 electron. In our tests an imbalance of under 0.2 electron followed the gradient poorly."]}, "run_times": {"this_property": ["Our DFT code, r²SCAN single point with electric field gradients, 2 runs (7 atoms): 4 s (2,916 k-points) and 5 s (5,488 k-points) on 4 vCPUs (AMD EPYC).", "Our DFT code, r²SCAN single point (7 atoms, 1,372 k-points): 3 s on 4 vCPUs (AMD EPYC).", "Together these used 48 vCPU-seconds."]}}